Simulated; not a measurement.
{"formula": "YIr4In", "space_group": "F-43m", "property": "electric field gradients and quadrupole couplings", "method": {"name": "r²SCAN", "program": "dft", "known_error": "These runs use's own PAW data, which differ from the ground state's."}, "notes": ["The gradients are for atoms at rest. Vzz is the tensor's principal value of largest size. A coupling is the size of eQVzz/h, for the isotope's tabulated quadrupole moment Q (Stone, IAEA, INDC(NDS)-0833, 2021).", "Spin–orbit coupling is left out, which can move the gradients at and beside Ir and In. In our tests it moved some heavy elements' by next to nothing, and Bi's in Bi₂Se₃ by over half."], "values": {"sites": {"Y": {"Vzz_1e21_V_per_m2": 0.0}, "Ir": {"Vzz_1e21_V_per_m2": -19.3, "asymmetry": 0.0, "Vzz_axis": "along ⟨111⟩", "isotope": "191Ir", "quadrupole_coupling_size_MHz": 382, "highest_NQR_line_MHz": 191}, "In": {"Vzz_1e21_V_per_m2": 0.0}}}, "structure": {"cell": {"a": 7.473}, "sites": [["Y", "4a", 0, 0, 0], ["Ir", "16e", 0.6244, 0.6244, 0.6244], ["In", "4c", 0.25, 0.25, 0.25]], "relaxed_in": "r²SCAN", "starting_structure": "a calculated one from the Alexandria database"}, "ground_state": {"method": "r²SCAN", "program": "dft", "energy_above_hull_meV_per_atom": 71, "magnetic_order": "none"}, "notes_on_the_results": {"notes": ["Among the atoms of Ir, Vzz lies along 4 different directions.", "By Löwdin's projections in the DFT code, Ir's d orbitals hold 7.99 electrons, and dxy + dx²−y² − (dxz + dyz)/2 − dz² is +0.32, with z along the axis of Vzz. These counts move charge from anions to cations, so they compare only between sites with like neighbours, and to about 0.03 electron. A positive imbalance makes Vzz more positive, but uneven p orbitals, which aren't counted, often outweigh it.", "The gradient at Ir is less sure than the known error says."]}, "run_times": {"this_property": ["r²SCAN single point with electric field gradients (6 atoms, 16×16×16 k-mesh): 49 s on 4 vCPUs (Intel Xeon).", "r²SCAN single point with electric field gradients on a coarser k-mesh as a check (6 atoms, 12×12×12 k-mesh): 9 s on 4 vCPUs (Intel Xeon).", "r²SCAN single point (6 atoms, 1,024 k-points): 18 s on 4 vCPUs (Intel Xeon).", "Together these used 5.1 vCPU-minutes."]}}